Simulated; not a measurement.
{"formula": "IrGeAs", "space_group": "P2_1/c", "property": "electronic permittivity and Born charges", "method": {"name": "HSE06 perturbation theory, with the ions held, on the structure from r²SCAN", "program": "dft", "known_error": "In our tests of HSE06 on 19 crystals without moments, the electronic permittivity was typically 2% from the measured one, and at worst 35% too low."}, "notes": ["HSE06, or a U, can also open a gap in a crystal that is really a metal, and an insulator's response then doesn't apply to it.", "The structure's stability wasn't tested in HSE06.", "The remaining notes are on the crystal's structure and ground state.", "The ground state's two gaps alone don't show whether spin–orbit coupling has inverted the bands."], "caution": "Some of these results are doubtful; see the notes after them.", "structure": {"cell": {"a": 5.891, "b": 6.265, "c": 6.275, "beta": 117.96}, "sites": [["Ir", "4e", 0.2455, 0.0024, 0.4988], ["Ge", "4e", 0.3347, 0.6404, 0.6702], ["As", "4e", 0.168, 0.1262, 0.837]], "relaxed_in": "r²SCAN", "starting_structure": "a calculated one from the Alexandria database"}, "values": {"electronic_permittivity": null, "refractive_index": null, "principal_refractive_indices": null, "birefringence": null, "reflectance_below_the_gap": null, "electronic_polarisability_Å3_per_formula_unit": null, "electronic_permittivity_tensor": null, "born_charges_e": null}, "ground_state": {"method": "r²SCAN", "program": "dft", "energy_above_hull_meV_per_atom": 6, "magnetic_order": "none"}, "notes_on_the_results": {"notes": ["The numbers that follow are only as calculated, and are too unsure to count as results. The response to a field didn't converge with the k-points of our usual mesh, and no finer one was run.", "Electronic permittivity ε∞, with the ions held: 20.07 along b, and from 13.92 to 16.87 in the plane of a and c, with a mean of 16.95. Well below the gap and above the vibrations, the mean gives a refractive index of 4.117, and the birefringence is 0.750.", "Born charges in e, as means over directions: Ir −5.01 (principal values −6.08, −5.53 and −3.42), Ge +3.02 (principal values +2.45, +3.20 and +3.41), As +1.99 (principal values +1.32, +1.97 and +2.68).", "The crystal has no gap in r²SCAN, and a separate run found one of 0.26 eV in HSE06. In our tests on eight semiconductors of Ru or Ir, HSE06's gaps were 0.3 eV wider than measured on average, and r²SCAN's were the nearer in six. Band gap in HSE06, with spin–orbit coupling: 0.32 eV, against 0.26 eV without it. With it the least direct gap is 0.72 eV.", "Where the gap without exact exchange is narrow or closed, as it is here, HSE06's electronic permittivity can be far off.", "The remaining notes are on the crystal's structure and ground state.", "The ground state's bands, in r²SCAN, touch or overlap only slightly, and that functional can close a real gap."]}, "run_times": {"this_property": ["HSE06 single point (12 atoms, 40 k-points): 17 s on 16 vCPUs (AMD EPYC).", "HSE06 DFPT permittivity and Born charges with their ground state (12 atoms, 40 k-points): 18 min on 16 vCPUs (AMD EPYC).", "Together these used 4.9 vCPU-hours."]}}